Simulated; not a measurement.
{"formula": "Sc3VO6", "space_group": "R-3", "property": "surface energy and band edges", "of": {"face": "(1 0 -1 1)", "termination": "half a plane of V, with O at 0.23 Å beneath it as cut"}, "method": {"name": "r²SCAN+U (U = 1 eV on V) on a slab, with HSE06 for the band edges that are marked so", "program": "dft", "known_error": "Magnets with a gap are untested, and on ten faces of other crystals ionisation energies were on average 0.8 eV too low in r²SCAN and 0.4 eV off in HSE06, and up to 1.7 and 1.1 too low. No slab in those tests had a U."}, "notes": ["The slab was started in the crystal's magnetic order, and no other was tried at the face.", "The moments are sizes, for each element's outermost atoms, however deep those lie. Each is within a sphere whose radius is about 0.4 of its atom's shortest bond, so a change in that bond at the face changes the value by that alone.", "The cut leaves half of one plane on each side, and a face that ends in a whole plane can have very different values.", "The cut breaks 16.0 Sc–O (2.05 to 2.15 Å) and 8.0 V–O (2.00 Å) bonds per nm², for the two new faces together.", "The slab is bare and stoichiometric. A learned potential (PET-OMat) chose its cut and starting positions, from which r²SCAN+U relaxed it, with its middle held. A reconstruction may have been missed.", "The remaining notes are on the crystal's structure and ground state.", "In our tests on oxides, the gap in r²SCAN with a U missed measured ones by 0.5 eV on average, and was about as often too wide as too narrow.", "r²SCAN+U can choose the wrong magnetic order, or give one to a crystal that really has none."], "caution": "Some of these results are doubtful; see the notes after them.", "structure": {"cell": {"a": 8.818, "c": 10.244}, "sites": [["Sc", "18f", 0.0427, 0.2678, 0.2046], ["V", "3a", 0, 0, 0], ["V", "3b", 0, 0, 0.5], ["O", "18f", 0.0243, 0.2101, 0.4002], ["O", "18f", 0.027, 0.1873, 0.8768]], "relaxed_in": "r²SCAN+U (U = 1 eV on V)", "starting_structure": "a calculated one from the Alexandria database", "slab": {"atoms": 120, "thickness_A": 18.4, "surface_cell": {"a": 8.52, "b": 8.82, "gamma": 90.0}}}, "values": {"surface_energy_J_per_m2": 2.09, "ionisation_energy_eV": 4.59, "electron_affinity_eV": 3.2, "ionisation_energy_hse06_eV": 5.35, "electron_affinity_hse06_eV": 2.42, "gap_at_face_eV": 1.39, "tensile_surface_stress_averaged_over_directions_N_per_m": 0.5, "outer_atoms_move_out_from_slab_middle_A": {"V": 0.05}, "moment_within_spheres_of_topmost_atoms_μB": {"V": 1.19}, "their_moment_within_spheres_in_the_crystal_μB": {"V": 1.49}}, "ground_state": {"method": "r²SCAN+U", "program": "dft", "energy_above_hull_meV_per_atom": 3, "magnetic_order": "ferromagnetic", "kind_of_order_is_decided_in_this_method": false}, "notes_on_the_results": {"notes": ["Relaxing moves O atoms by up to 1.3 Å, so the values are of a face that has rearranged, and may no longer end as it was cut.", "In HSE06 the crystal and the slab may have their open shells in different states, so its band edges are less sure.", "In the slab's middle, the orbitals that have a U started from the crystal's own filling. Near its faces they went on from a thinner slab's, which had started from that too. The free atoms were slightly shaken. Some or all of the outer V ions ended in another filling than the crystal's. The outer ions' other fillings weren't searched, and one may lie lower.", "Another cut of this face, which the learned potential puts about as low or lower, wasn't calculated to the end or failed a check.", "The remaining notes are on the crystal's structure and ground state.", "The magnetic order is undecided, since the lowest states are too close to rank with confidence.", "The gap depends on the order: in r²SCAN+U and on the same k-points, another state, with opposed spins and no net moment, has a gap that is 0.17 eV wider."]}, "run_times": {"this_property": ["The learned potential PET-OMat, first guess at the structure, which DFT may not use (20 atoms): 9 s on 4 vCPUs (AMD EPYC).", "The learned potential PET-OMat, screening and relaxations of candidate slabs, 7 runs: from 10 s (at most 96 atoms) to 9.4 min (at most 200 atoms, 5 faces) on 16 vCPUs (AMD EPYC), summing to 22 min.", "r²SCAN+U relaxation in a fixed cell, 7 runs (spin-polarised): from 42 s (20 atoms, 60 k-points, 5 steps) to 34 min (120 atoms, 3 k-points, cell with vacuum, 18 steps) on 16 vCPUs (AMD EPYC), summing to 65 min.", "r²SCAN+U single point, 13 runs (spin-polarised): from 15 s (20 atoms, 104 k-points) to 31 min (220 atoms, 4 k-points, cell with vacuum) on 16 vCPUs (AMD EPYC), summing to 70 min.", "r²SCAN+U single point, 2 runs (20 atoms, spin-polarised): 17 s (4×4×4 k-mesh) and 29 s (60 k-points) on 4 vCPUs (AMD EPYC).", "r²SCAN+U single point, 2 runs (spin-polarised, cell with vacuum): 7.5 min (60 atoms, 81 k-points) and 71 min (220 atoms, 24 k-points) on 32 vCPUs (AMD EPYC).", "r²SCAN+U single point with band energies (120 atoms, 9 k-points, bands at 20 k-points, spin-polarised, cell with vacuum): 11 min on 16 vCPUs (AMD EPYC).", "r²SCAN+U single point with band energies (20 atoms, 32 k-points, bands at 1 k-point, spin-polarised): 11 s on 4 vCPUs (AMD EPYC).", "HSE06 single point (20 atoms, 32 k-points, spin-polarised): 25 s on 16 vCPUs (AMD EPYC).", "HSE06 single point (80 atoms, 4 k-points, spin-polarised, cell with vacuum): 2.4 h on 32 vCPUs (AMD EPYC).", "Together these used 164 vCPU-hours.", "These runs were for 6 cuts of its faces together."]}}